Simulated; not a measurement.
{"formula": "Na6BrCl5", "space_group": "C2/m", "property": "relaxed structure and formation energy", "method": {"name": "r²SCAN", "program": "dft", "known_error": "On oxides and halides in our tests, it missed measured formation enthalpies by 0.07 eV per atom and volumes by 1% on average. Its competing phases and elements may have used any of our builds. Put on one zero, their energies agreed within 0.13 meV per atom in nine of ten, but about one magnetic run in fifty ended in another state."}, "notes": ["A learned potential took the relaxation's first steps, and DFT finished it. No distortion of lower symmetry was looked for, except any that an order of spins or orbitals brings, so the crystal may be unstable against one.", "The hull is built from a list of measured and predicted phases of these elements, in the same method. Most of those were relaxed by a learned potential and then loosely by DFT, which in a few left the potential's cell as it was.", "A label such as Na1 counts that element's sites, in the structure's order.", "The formation energy is relative to bcc Na, solid Br₂ and Cl₂ molecules.", "Our list of phases has no other structure of this formula, so none was compared.", "The gap of a halide in r²SCAN is typically 25 to 35% too narrow, by our tests."], "structure": {"cell": {"a": 6.943, "b": 12.023, "c": 6.94, "beta": 109.48}, "sites": [["Na", "4i", 0.257, 0, 0.7449], ["Na", "8j", 0.2443, 0.3289, 0.7464], ["Br", "2a", 0, 0, 0], ["Cl", "2d", 0, 0.5, 0.5], ["Cl", "4g", 0, 0.3334, 0], ["Cl", "4h", 0, 0.1662, 0.5]], "relaxed_in": "r²SCAN", "before_relaxation": {"source": "a calculated one from the Alexandria database", "space_group": "C2/m", "cell": {"a": 7.03, "b": 12.211, "c": 7.044, "beta": 109.57}, "sites": [["Na", "4i", 0.2563, 0, 0.7442], ["Na", "8j", 0.2447, 0.3288, 0.7468], ["Br", "2a", 0, 0, 0], ["Cl", "2d", 0, 0.5, 0.5], ["Cl", "4g", 0, 0.3338, 0], ["Cl", "4h", 0, 0.1667, 0.5]]}}, "values": {"formation_energy_eV_per_atom": -2.045, "energy_above_hull_meV_per_atom": 4, "cohesive_energy_eV_per_atom": 3.23, "band_gap_eV": 5.64, "gap_is_direct": true, "least_direct_gap_eV": 5.64, "density_g_per_cm3": 2.4, "volume_Å3_per_atom": 22.76, "magnetic_order": "none", "dimensions_of_bonding": 3, "is_polar": false, "nearest_neighbours_Å": {"Na–Cl": 2.77, "Na–Br": 2.9}, "neighbours": {"Na1": "5 Cl (1 at 2.77, 2 at 2.83 and 2 at 2.84 Å) and 1 Br at 2.90 Å [NaCl₅Br octahedron]", "Na2": "5 Cl (1 at 2.77, 2 at 2.82 and 2 at 2.85 Å) and 1 Br at 2.90 Å [NaCl₅Br octahedron]", "Br": "6 Na at 2.90 Å", "Cl1": "6 Na (2 at 2.77 and 4 at 2.85 Å)", "Cl2": "6 Na (4 at 2.82 and 2 at 2.83 Å)", "Cl3": "6 Na (2 at 2.77, 2 at 2.84 and 2 at 2.85 Å)"}, "shortest_distances_of_other_pairs_Å": {"Na–Na": 3.93}, "lowest_mixture_of_other_formulas": [{"formula": "NaCl", "space_group": "Fm-3m", "share_of_atoms": 0.833, "formation_energy_eV_per_atom": -2.098, "structure_is_from": "the Materials Project"}, {"formula": "NaBr", "space_group": "Fm-3m", "share_of_atoms": 0.167, "formation_energy_eV_per_atom": -1.807, "structure_is_from": "the Materials Project"}], "energy_above_that_mixture_meV_per_atom": 4}, "notes_on_the_results": {"notes": ["Through its 1 Br and 5 Cl, each Na shares edges with 12 Na, and corners with 6 Na (Na–Cl/Br–Na 178 to 180°).", "The relaxed crystal is itself among the listed phases, one from Alexandria.", "No moments survive from a start with parallel spins.", "The band gap is direct, at Γ."]}, "run_times": {"relaxation_and_ground_state": ["The learned potential PET-MAD, first guess at the structure, which DFT may not use (12 atoms): 11 s on 4 vCPUs (Intel Xeon).", "r²SCAN single point, 2 runs (12 atoms): 18 s (36 k-points, spin-polarised) and 18 s (135 k-points) on 4 vCPUs (Intel Xeon).", "r²SCAN relaxation (12 atoms, 36 k-points, 4 steps): 8 s on 4 vCPUs (AMD EPYC).", "r²SCAN single point with band energies (12 atoms, 36 k-points, bands at 64 k-points): 9 s on 16 vCPUs (Intel Xeon).", "r²SCAN single point with band energies (12 atoms, 36 k-points, bands at 13 k-points): 11 s on 4 vCPUs (Intel Xeon).", "Together these used 6.8 vCPU-minutes."]}}